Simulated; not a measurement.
{"fragment": "Al(C2H5)(acac)", "formula": "AlC7H12O2", "abbreviations": {"acac": "acetylacetonate, C5H7O2"}, "face": "NiAl(110)", "about": "Part of a network of reactions for the thermal atomic layer deposition of NiAl on itself. The slab was cut from the crystal at rev-vdW-DF2's lattice (a = 2.881 Å), and is 6.2 Å thick, with its lowest 50% of atoms held and Al and Ni outermost. In rev-vdW-DF2 it had the lowest surface energy of 8 endings of 5 low-index faces that aren't polar, each in its smallest cell, at chemical potentials midway between those of the film's equilibria with its two neighbouring solids. In rev-vdW-DF2's tests of this slab with Cl, CO and an adatom, a finer k-mesh than the energies' moved an energy of adsorption by up to 0.02 eV (1.2%), a wider cell (where the site was the same) by 0.01 eV (1.1%), and more held layers by 0.04 eV (2.9%), where the percentages are of those energies' mean size.", "method": "Plane-wave PAW DFT. rev-vdW-DF2 made the structures and vibrations, from starts that learned potentials proposed, and r²SCAN+rVV10, optB88-vdW and RPBE are single points on those structures. optB88-vdW is close kin to rev-vdW-DF2, so their agreement shows little, and RPBE has no dispersion, so it binds large fragments too weakly. A star marks what is adsorbed. Each fragment is alone in its cell on a clean face, where a film that grows is crowded and rough. Energies are electronic, with no zero-point energy unless they say so. The slab is Al56Ni56, with its lowest 56 atoms held, in a cell of 1.64 nm² by 25 Å, with a dipole correction. Its k-mesh is 2×2 shifted for structures and 3×3 for energies, which are extrapolated from a Gaussian smearing of 0.2 eV. Each energy had a search for lower electronic states. rev-vdW-DF2's also tested for a magnet, and the other methods have spin only where it found one. Free molecules and solids were relaxed in rev-vdW-DF2 too, in cells and meshes of their own, and each method has one cutoff for them and the slab. Atoms count as bonded within 1.22 times the sum of their covalent radii plus 0.1 Å, and hollows of different stacking aren't told apart. Wavenumbers are with the slab held still, so by the reduced mass the stretch of a bond to one of its atoms is too low, by up to about half where that atom is much the lighter.", "search": "The learned potential PET-MAD relaxed 112 starts, which were made by docking it at random sites. It then tried 96 changes to the lowest. Another learned potential relaxed 144 more starts. DFT relaxed 4 of the proposed structures.", "known_errors": ["Against 9 binding energies of H, O and small molecules on Ru, Rh and Ir, derived from measurements, the mean absolute error was 0.33 eV (29% of the mean size) in rev-vdW-DF2, 0.49 (43%) in r²SCAN+rVV10, 0.33 (29%) in optB88-vdW and 0.29 (25%) in RPBE. In rev-vdW-DF2, all of them were too strong. RPBE's error is mostly that of NH₃ and two alkanes, which it binds too weakly or not at all. In rev-vdW-DF2, 7 differences between them of over 0.2 eV (0.61 on average) were 25% off, and 100% had the right sign. So rev-vdW-DF2 missed our pass mark (0.2 eV and 25%, with differences under 50% off and 85% right in sign). Trends between faces are barely tested. No measured case had a halogen, a precursor or a large ligand, or was on Mo or a compound.", "In all 26 whole reactions that were checked against tabulated enthalpies (of metal halides, carbonyls and RuO₄), all four methods put the way from the gaseous precursor to the film too far uphill, by a mean 1.6 to 1.9 eV a molecule (47% to 57% of the mean size). Their spread doesn't show this error, and how it's shared among the steps is unknown.", "A random 75 early fragments were searched again, about three times as hard and from another seed. In rev-vdW-DF2 that found a state over 0.1 eV lower (3% of a mean formation energy) in 6 of them, by at most 0.8 eV. The larger ones among them had had about 50 to 65 starts on PET-MAD, where later ones have 112."], "first_starts_that_became_something_else_on_PET-MAD": {"Al(CH3C(O)CC(CH3)O)(C2H5)* + H*": 1}, "formation_energy_eV": {"reaction": "Al(solid) + 7 CH4(g) + 2 H2O(g) → Al(C2H5)(acac)* + 10 H2(g)", "rev-vdW-DF2": 3.59, "r²SCAN+rVV10": 4.21, "optB88-vdW": 3.17, "RPBE": 5.93, "range": "2.76 eV, 65% of their mean size (1.04 eV without RPBE)", "signs": "agree"}, "in_rev-vdW-DF2": {"bonded": "Al to 1 Al and 1 Ni", "bonds_to_the_slab_Å": {"Al1–Ni(s)": [2.44], "Al1–Al(s)": [3.09]}, "own_bonds_Å": {"Al1–C2": 1.98, "C2–C5": 1.54, "C9–C13": 1.49, "Al1–O14": 1.85, "C13–O14": 1.29, "C13–C15": 1.41, "C15–C17": 1.4, "C17–C18": 1.49, "Al1–O22": 1.85, "C17–O22": 1.3}, "bader_charge_e": 0.52, "bader_charges_e": {"Al1": 2.21, "C2": -0.65, "C5": 0.03, "C9": 0.01, "C13": 0.74, "O14": -1.3, "C15": -0.07, "C17": 0.72, "C18": 0.0, "O22": -1.32}, "work_function_eV": {"clean": 4.87, "with_it": 4.28}, "d_band_centre_of_the_bonded_atoms_when_clean_eV": -1.54, "largest_move_of_a_slab_atom_Å": 0.09, "wavenumbers_cm-1": "26 30 34 53 64 73 82 111 113 124 129 157 169 174 223 261 299 350 361 405 477 521 579 584 606 623 683 791 898 926 933 936 972 995 1006 1007 1018 1158 1178 1212 1278 1335 1340 1355 1361 1382 1399 1410 1426 1426 1446 1453 1512 1524 2862 2894 2894 2919 2929 2970 2989 2995 2997 3055 3056 3117", "poses_and_their_eV_above_it_on_the_structures_mesh": [["Al to 1 Al and 1 Ni", 0.0], ["Al to 2 Al and 2 Ni", 0.02], ["Al to 2 Al and 1 Ni; O to 1 Al (×2); C to 1 Ni", 0.06]], "structure_Å": "Al1 0.00 0.00 2.23; C2 -0.39 -1.69 3.20; H3 0.25 -2.52 2.84; H4 -1.42 -1.98 2.94; C5 -0.24 -1.52 4.72; H6 -0.89 -0.72 5.10; H7 -0.50 -2.44 5.26; H8 0.80 -1.26 4.99; C9 2.97 2.44 3.75; H10 2.97 3.40 4.29; H11 3.50 1.67 4.33; H12 3.51 2.56 2.80; C13 1.59 1.97 3.43; O14 1.48 0.74 3.05; C15 0.49 2.85 3.51; H16 0.67 3.87 3.85; C17 -0.84 2.45 3.31; C18 -1.97 3.40 3.56; H19 -1.66 4.29 4.11; H20 -2.37 3.71 2.57; H21 -2.79 2.88 4.08; O22 -1.18 1.28 2.88; Al(s) 0.46 -2.05 -0.04; Ni(s) 0.39 0.42 -0.14"}, "run_times": ["a search for a fragment's poses with the learned potential PET-MAD (134 atoms): 1,159 s on 16 vCPUs (AMD EPYC).", "relaxations with a learned potential, and not DFT (134 atoms): 30 s on one shared H100.", "rev-vdW-DF2 relaxation of a slab, 5 runs (112 to 134 atoms): 39 to 958 s each on 16 vCPUs (AMD EPYC, Intel Xeon).", "rev-vdW-DF2 single point on a slab, with a search for lower electronic states, 4 runs (112 to 134 atoms): 30 to 389 s each on 16 vCPUs (AMD EPYC).", "r²SCAN+rVV10 single point on a slab, with a search for lower electronic states, 2 runs (112 to 134 atoms): 181 to 426 s each on 16 vCPUs (AMD EPYC, Intel Xeon).", "optB88-vdW single point on a slab, with a search for lower electronic states, 2 runs (112 to 134 atoms): 49 to 181 s each on 16 vCPUs (AMD EPYC, Intel Xeon).", "RPBE single point on a slab, with a search for lower electronic states, 2 runs (112 to 134 atoms): 39 to 119 s each on 16 vCPUs (AMD EPYC, Intel Xeon).", "rev-vdW-DF2 force constants of an adsorbate by finite differences in the DFT code, 4 runs (134 atoms): 739 to 963 s each on 16 vCPUs (AMD EPYC)."]}